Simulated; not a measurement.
{"formula": "TiVAl", "space_group": "P6_3/mmc", "property": "altermagnetism and spin splitting", "method": {"name": "r²SCAN", "program": "dft", "known_error": "Its classing of a given order agreed with a second analysis for all 137 antiferromagnets in our tests, so it is as sure as the calculated order and structure."}, "notes": ["In the calculated order, spins are opposed in all of the V–V pairs at 3.74 Å and in none at 4.46 Å. The real crystal's pattern can be another.", "The remaining notes are on the crystal's structure and ground state.", "r²SCAN can give a metal moments that are too large, or that the real one lacks, and can choose the wrong order.", "r²SCAN's large moments on V made several metals' volumes over 5% too large in our tests."], "structure": {"cell": {"a": 4.463, "c": 5.414}, "sites": [["Ti", "2a", 0, 0, 0], ["V", "2c", "1/3", "2/3", 0.25], ["Al", "2d", "1/3", "2/3", 0.75]], "relaxed_in": "r²SCAN", "starting_structure": "a calculated one from the Open Quantum Materials Database"}, "values": {"is_altermagnet": false, "largest_spin_moment_within_a_sphere_μB": 1.83}, "ground_state": {"method": "r²SCAN", "program": "dft", "energy_above_hull_meV_per_atom": 46, "magnetic_order": "antiferromagnetic"}, "notes_on_the_results": {"notes": ["It isn't an altermagnet, since an inversion takes one spin's atoms to the other's, which makes the two spins' bands the same at every k-point. None of the orders that were searched is one."]}}